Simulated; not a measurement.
{"formula": "Pb5S2I6", "space_group": "C2/m", "property": "refractive index and optical absorption", "method": {"name": "r²SCAN+rVV10 by independent particles, moved to HSE06's gap, without excitons, local fields, phonons or spin–orbit coupling", "program": "dft", "known_error": "In our tests on 54 crystals with direct gaps over 1.2 eV, it missed the refractive index measured below the gap by 3% on average, while Abbe numbers were about a quarter too high, and absorption near the edge was often only half the measured."}, "notes": ["If p, d or f levels of Pb and I form a band edge, spin–orbit coupling mixes them, which can brighten a weak or forbidden transition, though not one that parity forbids, and can shrink the spread between polarisations.", "The onsets share the error of HSE06's gap. In our tests on ten halides of Tl or Pb, HSE06 without spin–orbit coupling missed the measured gap by 0.3 eV on average, either way.", "In our tests on five halides of Tl or Pb, HSE06's gap with the coupling was 0.4 to 1.0 eV narrower than the measured one.", "Coordinates of k are in the reciprocal axes of the conventional cell.", "The remaining notes are on the crystal's structure and ground state.", "Without spin–orbit coupling, the gap in r²SCAN+rVV10 of a halide of Tl or Pb is typically about 10% too narrow.", "With spin–orbit coupling a gap in r²SCAN+rVV10 is usually too narrow, so it needn't be nearer the real one than the gap without."], "caution": "Some of these results are doubtful; see the notes after them.", "values": {"refractive_index_at_long_wavelengths": 2.66, "electronic_permittivity": 7.06, "refractive_index_at_589_nm": 2.92, "refractive_index_at_589_nm_by_polarisation": {"at 17° from c": 2.85, "at 25° from a": 2.9, "along b": 3.0}, "birefringence_at_long_wavelengths": 0.11, "birefringence_at_589_nm": 0.142, "abbe_number": null, "onset_of_direct_absorption_at_1_per_μm_eV": 2.83, "onset_above_band_gap_eV": 0.38, "onset_of_direct_absorption_at_10_per_μm_eV": 3.26, "direct_absorption_at_589_nm_per_μm": 0, "efficiency_of_an_ideal_solar_cell_0.5_μm_thick_by_direct_absorption_percent": 6.7}, "structure": {"cell": {"a": 14.4, "b": 4.451, "c": 14.642, "beta": 98.04}, "sites": [["Pb", "2a", 0, 0, 0], ["Pb", "4i", 0.127, 0, 0.4637], ["Pb", "4i", 0.216, 0, 0.7606], ["S", "4i", 0.281, 0, 0.5951], ["I", "4i", 0.1193, 0, 0.2036], ["I", "4i", 0.3633, 0, 0.0645], ["I", "4i", 0.4268, 0, 0.3557]], "relaxed_in": "r²SCAN+rVV10", "starting_structure": "a measured one from the Crystallography Open Database"}, "ground_state": {"method": "r²SCAN+rVV10", "program": "dft", "energy_above_hull_meV_per_atom": 0, "magnetic_order": "none"}, "notes_on_the_results": {"notes": ["Every transition is moved up by 0.36 eV, which makes the least direct gap 2.45 eV, as in HSE06. That is also its band gap.", "The transition across r²SCAN+rVV10's least direct gap, at the zone-boundary point k = (1, 0, 0), is forbidden or nearly so: its Kane energy 2|p|²/m is under 0.01 eV. The first transition at that point whose mean Kane energy is 1 eV or more lies 0.93 eV higher.", "Direct absorption that is under 1 per μm, but can still matter in a thick piece, begins at the least direct gap of 2.45 eV.", "Some polarisation reaches 1 per μm at 2.74 eV, and at 3.10 eV all of them do, a spread of 0.36 eV. The first polarisation lies along a and the last along b, 90° apart.", "Up to 9 eV, the mean ε₂, smoothed, has a peak of 15 at 4.4 eV.", "The mean index rises by 0.2560 from 656 to 486 nm, for an Abbe number of 7.5, which doesn't count, since the crystal absorbs at or near those wavelengths.", "Sunlight (AM1.5G) offers 6.8 mA/cm² above the band gap of 2.45 eV, of which a film 500 nm thick on a mirror, with no reflection at its front, absorbs 3.4. With only the radiative loss of a perfect absorber with that gap, a film's efficiency would be 6.7%.", "Spin–orbit coupling, which is left out, narrows the least direct gap by 0.47 eV, and may move the onsets by as much. The absorption at 589 nm could then be much stronger. A solar cell's efficiency could be far from this one."]}, "run_times": {"this_property": ["HSE06 single point with band energies (13 atoms, 24 k-points, bands at 5 k-points): 54 s on 16 vCPUs (AMD EPYC).", "r²SCAN+rVV10 single point with independent-particle optics, 2 runs (13 atoms, 48 k-points): 41 s (1 k-point for the optics, 27 empty bands) and 13 min (79 empty bands) on 4 vCPUs (AMD EPYC).", "Together these used 71 vCPU-minutes."]}}